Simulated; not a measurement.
{"formula": "PbS", "space_group": "Cmcm", "property": "lattice thermal conductivity", "of": {"temperature_K": 300}, "method": {"name": "harmonic phonons by finite displacements in r²SCAN+rVV10", "program": "Our DFT code for the forces and phonopy 4.13 for the interpolation, with our own scripts for the force constants and sums", "known_error": "In our tests of r²SCAN, 11 of 136 crystals with a measured structure had an imaginary mode, and in 7 crystals whose lowest mode was at 20i to 73i cm⁻¹, VASP's lay within 9 cm⁻¹ of it."}, "notes": ["Wavevectors q are in the reciprocal axes of the conventional cell. After ≡ comes the shortest equivalent one.", "The vibrations are calculated without spin–orbit coupling, which can shift them with such heavy atoms.", "The remaining notes are on the crystal's structure and ground state.", "Without spin–orbit coupling, the gap in r²SCAN+rVV10 of a compound of Pb, Bi or Po can be far wider than the real one, as it is in PbTe and Bi₂Te₃.", "With spin–orbit coupling a gap in r²SCAN+rVV10 is usually too narrow, so it needn't be nearer the real one than the gap without."], "structure": {"cell": {"a": 4.131, "b": 11.734, "c": 4.258}, "sites": [["Pb", "4c", 0, 0.1275, 0.25], ["S", "4c", 0, 0.3562, 0.25]], "relaxed_in": "r²SCAN+rVV10", "starting_structure": "a calculated one from the Materials Project"}, "values": {"conductivity_W_per_m_K": null}, "ground_state": {"method": "r²SCAN+rVV10", "program": "our DFT code", "energy_above_hull_meV_per_atom": 19, "magnetic_order": "none"}, "notes_on_the_results": {"notes": ["No conductivity was calculated, since the Boltzmann equation needs every phonon to be real.", "There are imaginary modes at 2 of the 12 wavevectors that were calculated. The lowest calculated mode is 14i cm⁻¹ at the zone-boundary point q = (1, 0, 0) ≡ (0, 1, 0). It has 98% of its kinetic energy on Pb, and moves the atoms mostly along a. Pb moves furthest. So the crystal would probably distort at 0 K, unless zero-point motion prevents it. Heat can make such a structure stable, which harmonic phonons can't show.", "The remaining notes are on the crystal's structure and ground state.", "The crystal lies 19 meV per atom above another structure of this formula, a measured one (COD 9013402) in space group Fm-3m."]}, "run_times": {"this_property": ["Our DFT code, r²SCAN+rVV10 single point, 7 runs (4 atoms, 288 k-points): 5 to 15 s each on 4 vCPUs (AMD EPYC), summing to 76 s.", "Our DFT code, r²SCAN+rVV10 single point, 36 runs: from 5 s (8 atoms, 144 k-points) to 17 s (16 atoms, 72 k-points) on 16 vCPUs (AMD EPYC), summing to 6.7 min.", "Our DFT code, r²SCAN DFPT permittivity and Born charges with their ground state (4 atoms, 216 k-points, 1,056-point k-mesh for the density and further k-points of its own for the field's response): 83 s on 4 vCPUs (AMD EPYC).", "phonopy, phonon spectrum and thermal properties from given force constants (4 atoms): 1 s on 4 vCPUs (Intel Xeon).", "phonopy, phonon density of states from given force constants (4 atoms): 1 s on 4 vCPUs (Intel Xeon).", "Together these used 2.0 vCPU-hours."]}}